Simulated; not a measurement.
{"formula": "Fe2AuAl", "space_group": "P4mm", "property": "orbital make-up of the electronic states", "method": {"name": "r²SCAN, with Löwdin's projections of the states", "program": "our DFT code", "known_error": "In our tests on 61 crystals, our DFT code and VASP agreed within 0.05 eV on a centre and 1 point on a share nine times in ten, but another choice of orbitals often changes a share by 10 to 60% of itself, and typically moves a centre by 0.1 eV, or by 0.3 for an early metal's d and 0.7 for a metal's p."}, "notes": ["Our DFT code projects the states on free atoms' orbitals, made orthogonal by Löwdin's method, and our own script averages over energy, so counts and shares are approximate.", "A shell's centre is the mean energy of the middle 80% of its filled states, over all its element's atoms, and its marks are the means around their 10% and 90% points. Its count includes its share of the bonds, so a formally empty shell has one too.", "Energies are from the Fermi level, and states are counted down to −12 eV, or −17 for Al 3p. A shell may have gaps between its marks, so its centre is a mean and needn't be a level. Weight in a distant band can pull a mark far out, and the centre too.", "Densities of states are of both spins, and are converged to about 5%, except beside narrow peaks and in dips. Those at the Fermi level are averaged over about 0.1 eV, so beside a steep edge they take in its tail.", "The rest of the states lies in shells that aren't named, such as most elements' outer s, or in no orbital, as between the atoms. Most metals' empty p shells aren't projected on, so their neighbours' counts and shares take in part of that weight.", "These states are calculated without spin–orbit coupling, which would split Au 5d.", "The remaining notes are on the crystal's structure and ground state.", "r²SCAN puts the magnetic metals Cr, Fe and Co too low in energy beside many of their compounds, so one that has been made can seem unstable, most of all where that element is among its competing phases.", "r²SCAN can give a metal moments that are too large, or that the real one lacks, and can choose the wrong order."], "caution": "The crystal's structure or ground state is in some doubt; see the notes after the results.", "structure": {"cell": {"a": 3.046, "c": 5.928}, "sites": [["Fe", "1a", 0, 0, 0], ["Fe", "1b", 0.5, 0.5, 0.2035], ["Au", "1a", 0, 0, 0.4906], ["Al", "1b", 0.5, 0.5, 0.7642]], "relaxed_in": "r²SCAN", "starting_structure": "a calculated one from the Alexandria database"}, "values": {"filled_shells": {"Fe 3d": {"electrons_per_atom": 6.8, "centre_eV": -2.6, "lower_mark_eV": -4.8, "upper_mark_eV": -0.8}, "Au 5d": {"electrons_per_atom": 9.6, "centre_eV": -5.71, "lower_mark_eV": -7.2, "upper_mark_eV": -3.5}, "Al 3p": {"electrons_per_atom": 2.5, "centre_eV": -4.42, "lower_mark_eV": -8.4, "upper_mark_eV": -1.0}}, "states_at_the_fermi_level_per_eV_per_atom": 0.34, "mean_states_per_eV_per_atom_in_ranges_from_the_fermi_level": {"−1.5 to 0 eV": 0.7, "−0.3 to 0 eV": 0.48, "0 to 0.3 eV": 0.46, "0 to 1.5 eV": 0.56}, "shares_at_the_fermi_level_percent": {"Fe 3d": 54, "Al 3p": 15, "Au 5d": 6, "the rest": 25}, "states_at_the_fermi_level_per_eV_per_atom_of_its_element": {"Fe 3d": 0.37, "Au 5d": 0.08, "Al 3p": 0.21}}, "ground_state": {"method": "r²SCAN", "program": "our DFT code", "energy_above_hull_meV_per_atom": 75, "magnetic_order": "ferromagnetic", "kind_of_order_is_decided_in_this_method": false}, "notes_on_the_results": {"notes": ["Within 1.5 eV of the Fermi level the density of states, per eV and atom and averaged over about 0.1 eV, is highest (1.22) at −1.45 eV. Within 1.5 eV of the Fermi level it is lowest (0.34) at +0.05 eV.", "The remaining notes are on the crystal's structure and ground state.", "The magnetic order is undecided, since the lowest states are too close to rank with confidence."]}, "run_times": {"this_property": ["Our DFT code, r²SCAN single point with density of states (4 atoms, 864 k-points, 5,324-point k-mesh for the density of states, spin-polarised): 2.4 min on 4 vCPUs (Intel Xeon)."]}}